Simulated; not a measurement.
{"formula": "SrCo2(PO4)2", "space_group": "P-1", "property": "vacancy", "of": {"defect": "O vacancy", "site": ["O", "2i", 0.0695, 0.2313, 0.4783], "charge": 0}, "method": {"name": "r²SCAN+U (U = 2.3 eV on Co) supercell, relaxed in a fixed cell", "program": "dft", "known_error": ""}, "notes": ["It is in a ferrimagnetic supercell of 104 atoms that repeats every 10.2 Å.", "With a U, the energy of elemental O has a shift that is fitted to measured formation enthalpies.", "In the compound the chemical potential of O is at most its element's, and wherever it is lower, the vacancy costs less by as much.", "Only the neutral defect was calculated, though in a crystal with a gap a charged one may cost less.", "An element's sites are numbered in the order in which the structure lists them.", "The remaining notes are on the crystal's structure and ground state.", "In our tests on oxides, the gap in r²SCAN with a U missed measured ones by 0.5 eV on average, and was about as often too wide as too narrow.", "r²SCAN+U can choose the wrong magnetic order, or give one to a crystal that really has none."], "caution": "Some of these results are doubtful; see the notes after them.", "structure": {"cell": {"a": 5.02, "b": 8.661, "c": 9.294, "alpha": 114.27, "beta": 102.92, "gamma": 92.97}, "sites": [["Sr", "2i", 0.225, 0.2336, 0.0531], ["Co", "2i", 0.1592, 0.4174, 0.706], ["Co", "2i", 0.3845, 0.1082, 0.4145], ["P", "2i", 0.106, 0.7805, 0.6894], ["P", "2i", 0.3066, 0.7081, 0.187], ["O", "2i", 0.0088, 0.3347, 0.8414], ["O", "2i", 0.0092, 0.6196, 0.7066], ["O", "2i", 0.0267, 0.9355, 0.8186], ["O", "2i", 0.0695, 0.2313, 0.4783], ["O", "2i", 0.3553, 0.7538, 0.0535], ["O", "2i", 0.4165, 0.7958, 0.6992], ["O", "2i", 0.423, 0.8662, 0.3588], ["O", "2i", 0.4406, 0.5568, 0.2007]], "relaxed_in": "r²SCAN+U (U = 2.3 eV on Co)", "starting_structure": "a calculated one from the Materials Project"}, "values": {"formation_energy_with_its_atom_put_in_its_element_eV": 4.58, "element_as": "O₂'s fitted energy", "change_of_net_moment_muB": 0.0}, "ground_state": {"method": "r²SCAN+U", "program": "dft", "energy_above_hull_meV_per_atom": 0, "magnetic_order": "ferrimagnetic"}, "notes_on_the_results": {"notes": ["Of the sites that DFT relaxed, the cheapest is O4.", "Relaxing moves the nearest atom, P, by 0.36 Å inwards. The distances that shorten by 0.4 Å or more, to under 3.6 Å, are 1 Co–O from 2.52 to 1.97 Å, 1 Co–P from 3.26 to 2.41 Å, 1 Co–O from 3.85 to 3.39 Å and 1 Co–O from 4.40 to 3.46 Å. One further O atom moves by 0.7 Å.", "The crystal's gap in r²SCAN+U is 3.69 eV, and the vacancy leaves 1.0 electrons in it, about 0.4 eV above the valence band. Further filled levels lie up to about 0.1 eV above the valence band.", "Taken as a simple anion's, the vacancy frees two electrons. A U can hold them on single atoms, so relaxations were started with them on chosen atoms, and with none chosen. In the lowest, no single atom with a U takes up much of them. Every start ended in that state. Other placements may be lower.", "A learned potential (PET-OMat) gave DFT its first guesses, and found no other low minimum by pushing the atoms around this vacancy. Also relaxed: O2, at the same energy (its largest move is P's 0.39 Å and its shortest new contact is Co–P at 2.49 Å); O1, 0.02 eV higher (its largest move is O's 0.54 Å, its shortest new contact is Co–P at 2.39 Å and its highest filled level lies about 0.6 eV above the valence band); O6, 0.12 eV higher (its largest move is O's 1.23 Å, its shortest new contact is Co–P at 2.41 Å and its highest filled level lies about 0.4 eV above the valence band); O8, 0.16 eV higher; O5, 0.22 eV higher; O7, 0.26 eV higher; O3, 0.43 eV higher.", "The remaining notes are on the crystal's structure and ground state.", "Its opposed Co moments are equal, as in an antiferromagnet, and it counts as ferrimagnetic only because no symmetry relates their sites."]}, "run_times": {"this_property": ["The learned potential PET-OMat, relaxations of a supercell with a vacancy (103 atoms, 8 defect positions): 8.3 min on 16 vCPUs (AMD EPYC).", "r²SCAN+U relaxation in a fixed cell, 29 runs (4 k-points, spin-polarised): from 1.8 min (103 atoms, 5 steps) to 6.1 min (103 atoms, 15 steps) on 16 vCPUs (Intel Xeon), summing to 92 min.", "r²SCAN+U single point, 6 runs (spin-polarised): from 17 s (26 atoms, 16 k-points) to 3.2 min (103 atoms, 12 k-points) on 16 vCPUs (Intel Xeon), summing to 11 min.", "Together these used 30 vCPU-hours.", "Its runs, timed or not, include those on the perfect crystal, but not any shared ones behind its element's energy."]}}